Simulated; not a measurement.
{"formula": "Cu6ZnGa3", "space_group": "P2_1/m", "property": "Bader charges", "method": {"name": "r²SCAN, with Bader's analysis of the density", "program": "our DFT code", "known_error": "In our tests on over 100 crystals, our DFT code's and VASP's mean charges of an element differed by 0.01 e in the median, and by about 0.3 e at most, in perchlorates, where our DFT code's match a calculation with all the electrons."}, "notes": ["Sites are numbered by element in the order of the structure's list, and are given only where an element's atoms differ by 0.05 e or more.", "A Bader charge is not an oxidation state: in a salt it's usually smaller, and in an alloy it also counts how the atoms share the space.", "Our own script averages the atoms' charges, and gives any maximum of the density on a bond between two like atoms of a non-metal or metalloid to those atoms.", "Electrons between the atoms, as in an electride, count as an atom's unless the density has a maximum there."], "values": {"mean_charges_e": {"Cu": -0.11, "Zn": 0.16, "Ga": 0.16}, "charges_of_unlike_sites_e": {"Cu1": -0.1, "Cu2": -0.1, "Cu3": -0.13, "Cu4": -0.12, "Cu5": -0.12, "Cu6": -0.06, "Ga1": 0.15, "Ga2": 0.12, "Ga3": 0.2}, "mean_basin_volumes_Å3": {"Cu": 12.3, "Zn": 12.3, "Ga": 13.5}}, "structure": {"cell": {"a": 7.017, "b": 4.194, "c": 9.15, "beta": 110.35}, "sites": [["Cu", "2e", -0.0009, 0.25, 0.33], ["Cu", "2e", 0.1964, 0.25, 0.1328], ["Cu", "2e", 0.3947, 0.25, 0.9304], ["Cu", "2e", 0.6014, 0.25, 0.731], ["Cu", "2e", 0.7935, 0.25, 0.5322], ["Cu", "2e", 0.9962, 0.25, 0.8298], ["Zn", "2e", 0.3896, 0.25, 0.4293], ["Ga", "2e", 0.1817, 0.25, 0.6282], ["Ga", "2e", 0.5843, 0.25, 0.226], ["Ga", "2e", 0.8063, 0.25, 0.0272]], "relaxed_in": "r²SCAN", "starting_structure": "a calculated one from the Alexandria database"}, "ground_state": {"method": "r²SCAN", "program": "our DFT code", "energy_above_hull_meV_per_atom": 30, "magnetic_order": "none"}, "run_times": {"this_property": ["Our DFT code, r²SCAN single point with Bader charges (20 atoms, 360 k-points): 23 s on 16 vCPUs (AMD EPYC)."]}}